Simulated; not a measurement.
{"step": "CH3OH* → CH3O* + H*", "covered_by": "CO*, 12 in the cell, or 8.9 a nm²", "face": "Ru(10-15)", "about": "Part of a network of reactions for the thermal atomic layer deposition of Ru on itself. The slab was cut from the crystal at rev-vdW-DF2's lattice (a = 2.711, c = 4.276 Å), and is 7.2 Å thick, with its lowest 50% of atoms held. It has narrow (0001) terraces, between steps of both close-packed sorts. In rev-vdW-DF2's tests of this slab with Cl, CO and an adatom, a finer k-mesh than the energies' moved an energy of adsorption by up to 0.01 eV (0.6%), a wider cell (where the site was the same) by 0.01 eV (0.6%), and more held layers by 0.13 eV (7.0%), where the percentages are of those energies' mean size.", "method": "Plane-wave PAW DFT in our DFT code. rev-vdW-DF2 made the structures and vibrations, from starts that learned potentials proposed, and r²SCAN+rVV10, optB88-vdW and RPBE are single points on those structures. optB88-vdW is close kin to rev-vdW-DF2, so their agreement shows little. RPBE has no dispersion, so it binds large fragments too weakly, to the slab and to each other. A star marks what is adsorbed. Energies are electronic, with no zero-point energy unless they say so. PET-MAD ran with D3 dispersion. The slab is Ru80, with its lowest 40 atoms held, in a cell of 1.35 nm² by 25 Å, with a dipole correction. Its k-mesh is 2×2 shifted for structures and 3×3 for energies, which are extrapolated from a Gaussian smearing of 0.2 eV. Each energy had a search for lower electronic states. rev-vdW-DF2's also tested for a magnet, and the other methods have spin only where it found one. In a bond or a structure the slab's atoms are marked (s) and the layer's (l), and z is from the slab's highest atom under the layer alone. Atoms count as bonded within 1.22 times the sum of their covalent radii plus 0.1 Å, and hollows of different stacking aren't told apart. Wavenumbers are with the slab held still, so by the reduced mass the stretch of a bond to one of its atoms is too low, by up to about half where that atom is much the lighter. The layer is held still too, so the stretch of a heavy atom's bond to one of its light atoms can be several times too low. The layer's copies are spectators, and whatever the equation names is added to them. Every structure has that same count, which stay whole on the slab but are arranged anew, and its energy is taken against the layer alone, as its own search arranged it, which needn't be the lowest way. What is added can squeeze the spectators into the rest of a small cell, which can cost more than on a wide face at this coverage. Only a metal atom that is added, bare or in a complex, may bond to spectators, and not if one of its ligands is their like. Any other bond to one counts as another species, and so as another step. Whether such a layer would form, or last at a process's temperature, isn't tested here. Each reactant and product is at its lowest found, in a cell of its own with the whole layer.", "the_layer_alone_in_rev-vdW-DF2": {"copies_by_their_bonds": {"C to 2 Ru": 8, "C to 1 Ru": 4}}, "search": "The learned potential PET-MAD began 18 scans and 40 guesses with the bonds half made, tried tops in 64 further arrangements of the spectators, and refined the lowest. DFT tried 3 of its lowest paths, and a lower one may exist. Moves between sites, of the spectators too, are taken to be faster than the step.", "known_errors": ["Against 15 barriers of small molecules on Ru, Rh, Ir and NiAl, derived from measurements (three are those of functionals that match molecular beams, one of them RPBE), the mean absolute error was 0.41 eV (46% of the mean size) in rev-vdW-DF2, 0.50 (55%) in r²SCAN+rVV10, 0.35 (39%) in optB88-vdW and 0.16 (18%) in RPBE. On average rev-vdW-DF2 put the 7 from the gas 0.56 eV (77%) too low, the 5 splittings on the surface 0.29 eV (31%) too low and the 3 recombinations 0.28 eV (22%) too high. In rev-vdW-DF2, 29 differences between them of over 0.2 eV (0.87 on average) were 58% off, and 86% had the right sign. So rev-vdW-DF2 missed our pass mark (0.2 eV and 25%, with differences under 50% off and 85% right in sign). RPBE met it. Trends between faces are barely tested. No measured case had a halogen, a precursor or a large ligand, or was on Mo or a silicide.", "That check is of clean faces. Among spectators only two values were checked, water's binding among O on Ru and CO's barrier to burning among O on Rh (with 0.44 of a layer, against the measured 0.5), and the mean absolute error was 0.18 eV (20% of the mean size) in rev-vdW-DF2, 0.33 (37%) in r²SCAN+rVV10, 0.18 (21%) in optB88-vdW and 0.27 (30%) in RPBE. These are too few for a pass.", "A lower arrangement may exist. A fragment that is no step's reactant has seldom had such a start.", "Of 161 random states and tops on covered faces, a search twice as long from another seed found one lower by over 0.1 eV for 29 (18%), by 1.12 eV at most, and only a higher one for 25. It found one for 1 of the 2 that had none.", "In 14 random cases with no spin in the narrower cells, VASP's r²SCAN+rVV10 gave the saddles' heights over their two ends within 0.008 eV of this program's on average (1.0% of their mean size), and 0.04 eV at worst."], "outcome": "The top is a saddle that was converged on DFT's forces, with a negative curvature along its mode. DFT relaxations from its two sides gave the structures before and after it. Those could stop at 0.05 eV/Å, so either may be a shelf and no true minimum.", "top_above_the_reactants_eV": {"covered": {"rev-vdW-DF2": 0.62, "r²SCAN+rVV10": 0.74, "optB88-vdW": 0.62, "RPBE": 0.61, "range": "0.13 eV, 20% of their mean size (0.12 eV without RPBE)"}, "clean": {"rev-vdW-DF2": 0.4, "r²SCAN+rVV10": 0.45, "optB88-vdW": 0.46, "RPBE": 0.58}}, "top_above_the_free_molecule_eV": {"covered": {"rev-vdW-DF2": -0.34, "r²SCAN+rVV10": -0.49, "optB88-vdW": -0.33, "RPBE": 0.88, "range": "1.37 eV, 269% of their mean size (0.16 eV without RPBE)", "signs": "differ, but only by RPBE's"}, "clean": {"rev-vdW-DF2": -0.62, "r²SCAN+rVV10": -0.74, "optB88-vdW": -0.58, "RPBE": 0.17}}, "top_above_the_products_eV": {"covered": {"rev-vdW-DF2": 0.98, "r²SCAN+rVV10": 1.1, "optB88-vdW": 0.99, "RPBE": 1.02, "range": "0.12 eV, 12% of their mean size (0.12 eV without RPBE)"}, "clean": {"rev-vdW-DF2": 1.23, "r²SCAN+rVV10": 1.34, "optB88-vdW": 1.29, "RPBE": 1.33}}, "reaction_energy_eV": {"covered": {"rev-vdW-DF2": -0.36, "r²SCAN+rVV10": -0.36, "optB88-vdW": -0.38, "RPBE": -0.41, "range": "0.05 eV, 13% of their mean size (0.02 eV without RPBE)", "signs": "agree"}, "clean": {"rev-vdW-DF2": -0.82, "r²SCAN+rVV10": -0.89, "optB88-vdW": -0.83, "RPBE": -0.75}}, "rise_of_the_top_from_the_clean_face_eV": {"rev-vdW-DF2": 0.28, "r²SCAN+rVV10": 0.25, "optB88-vdW": 0.25, "RPBE": 0.71, "range": "0.46 eV, 123% of their mean size (0.03 eV without RPBE)", "signs": "agree"}, "rates": {"about": "By transition-state theory, at kT/h over the highest in free energy of the top and the two sides, with no tunnelling, diffusion or count of equivalent paths. Where two fragments meet, a constant is per site, and is to be multiplied by both coverages. The adsorbate's atoms vibrate harmonically on a rigid slab, with imaginary modes and those under 50 cm⁻¹ raised to that, which understates the entropy of what is loosely bound. They leave out the layer's own vibrations and the entropy of its arrangements.", "°C": [200, 300, 400], "forward": {"rev-vdW-DF2_zero_point_change_to_the_top_eV": -0.24, "rev-vdW-DF2_prefactor_over_the_top_at_300_°C_per_s": "9.0e+12", "log10_rate_constant_per_s": {"rev-vdW-DF2": [8.8, 9.6, 10.2], "r²SCAN+rVV10": [7.5, 8.5, 9.3], "optB88-vdW": [8.8, 9.6, 10.2], "RPBE": [8.9, 9.7, 10.2], "range": [1.4, 1.2, 0.9], "range_without_RPBE": [1.3, 1.1, 0.9]}}, "backward": {"rev-vdW-DF2_zero_point_change_to_the_top_eV": -0.09, "rev-vdW-DF2_prefactor_over_the_top_at_300_°C_per_s": "1.4e+13", "log10_rate_constant_per_s": {"rev-vdW-DF2": [3.6, 5.3, 6.6], "r²SCAN+rVV10": [2.3, 4.3, 5.7], "optB88-vdW": [3.4, 5.2, 6.5], "RPBE": [3.1, 4.9, 6.2], "range": [1.3, 1.0, 0.9], "range_without_RPBE": [1.3, 1.0, 0.9]}}, "from_the_gas": {"about": "Of an ideal gas that is trapped at every collision, and then either leaves or takes this step, on 15 sites a nm². It assumes a free way to where the path begins, which may be a ready hole in the layer, so the real chance may be orders of magnitude lower.", "collisions_per_site_and_s_at_10_Pa": [14000.0, 13000.0, 12000.0], "log10_chance_per_collision_if_the_way_in_is_free": {"rev-vdW-DF2": [-0.1, -0.3, -0.6], "r²SCAN+rVV10": [0.0, 0.0, -0.1], "optB88-vdW": [-0.1, -0.4, -0.7], "RPBE": [-12.3, -10.8, -9.7], "range": [12.3, 10.8, 9.6], "range_without_RPBE": [0.1, 0.4, 0.6]}}}, "in_rev-vdW-DF2": {"apart": {"CH3OH*": "O to 2 Ru", "CH3O*": "O to 2 Ru", "H*": "H to 3 Ru"}, "along_the_path": {"before": {"eV_against_the_top_on_the_structures_mesh": -0.44, "parting_O5–H6_Å": 0.99, "bonded": "O to 2 Ru"}, "top": {"eV_against_the_top_on_the_structures_mesh": 0.0, "parting_O5–H6_Å": 1.36, "bonded": "O to 2 Ru"}, "after": {"eV_against_the_top_on_the_structures_mesh": -0.8, "parting_O5–H6_Å": 2.73, "bonded": "O to 2 Ru; H to 3 Ru"}}, "at_the_top": {"bonds_to_the_slab_Å": {"O5–Ru(s)": [2.17, 2.17]}, "own_bonds_Å": {"C1–H2": 1.09, "C1–H3": 1.1, "C1–H4": 1.09, "C1–O5": 1.46}, "bader_charge_e": -0.21, "bader_charges_e": {"C1": 0.4, "H2": 0.07, "H3": 0.06, "H4": 0.07, "O5": -0.98, "H6": 0.17}, "work_function_eV": {"the_layer_alone": 6.73, "with_it": 6.39}, "wavenumbers_cm-1": "1299i 145 153 194 248 305 339 519 834 905 1120 1129 1410 1423 1427 2981 3073 3084", "to_the_nearest_spectators_Å": ["H2–O(l) 2.37", "H4–O(l) 2.43", "C1–O(l) 3.04"], "structure_Å": "C1 0.00 0.00 2.39; H2 -0.63 0.87 2.60; H3 0.93 0.05 2.96; H4 -0.54 -0.93 2.61; O5 0.33 0.01 0.96; H6 -0.67 -0.10 0.05; Ru(s) 1.46 1.50 -0.13; Ru(s) 1.73 -1.25 -0.12; O(l) -2.13 2.63 2.12; O(l) -1.47 -3.11 2.11; O(l) 1.59 -2.58 2.60"}}, "notes": ["In RPBE the reactant lies above the free molecule at this structure, so barriers and rates from that state mean little there."], "doubts": ["The barrier to getting through the layer from the gas has no estimate here, and may be what limits this step."], "run_times": ["a search for a fragment's layers with the learned potential PET-MAD (136 atoms): 5,752 s on 16 vCPUs (AMD EPYC).", "anneals by molecular dynamics, and relaxations with a learned potential, and not DFT (104 atoms): 30 s on one shared H100.", "relaxations with a learned potential, and not DFT (104 atoms): 5 s on one shared H100.", "rev-vdW-DF2 relaxation of a slab in our DFT code, 5 runs (104 atoms): 330 to 638 s each on 16 vCPUs (AMD EPYC, Intel Xeon).", "rev-vdW-DF2 single point on a slab in our DFT code, with a search for lower electronic states, 3 runs (104 to 110 atoms): 109 to 602 s each on 16 vCPUs (AMD EPYC, Intel Xeon).", "a search for a fragment's poses with the learned potential PET-MAD (86 atoms): 232 s on 16 vCPUs (AMD EPYC).", "a search for a step's saddles with the learned potential PET-MAD, 2 runs (86 to 110 atoms): 542 to 788 s each on 16 vCPUs (AMD EPYC, Intel Xeon).", "a search for a fragment's poses among spectators with the learned potential PET-MAD (110 atoms): 612 s on 16 vCPUs (Intel Xeon).", "rev-vdW-DF2 search for a saddle and its ends in our DFT code, with the learned potential PET-MAD choosing the steps (110 atoms): 2,311 s on 16 vCPUs (Intel Xeon).", "r²SCAN+rVV10 single point on a slab in our DFT code, with a search for lower electronic states, 2 runs (104 to 110 atoms): 351 to 598 s each on 16 vCPUs (AMD EPYC, Intel Xeon).", "optB88-vdW single point on a slab in our DFT code, with a search for lower electronic states, 2 runs (104 to 110 atoms): 119 to 145 s each on 16 vCPUs (AMD EPYC, Intel Xeon).", "RPBE single point on a slab in our DFT code, with a search for lower electronic states, 2 runs (104 to 110 atoms): 69 to 80 s each on 16 vCPUs (AMD EPYC).", "rev-vdW-DF2 force constants of an adsorbate by finite differences in our DFT code (110 atoms): 956 s on 16 vCPUs (AMD EPYC)."]}